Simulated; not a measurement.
{"material": "amorphous SiO₂/largely crystalline HfO₂ with an oxide layer of 75% B and 25% La", "family": "dipole layers between amorphous silica and largely crystalline hafnia", "design": {"dopant": "B", "codopant": "La", "share": 25}, "added_cations_1e14_per_cm2": {"B": 5.44, "La": 1.81}, "method": "Learned potentials made this structure. NEP89 quenched the two films, and PET-MAD relaxed them, and then, with every mass set to 25 u, melted the middle of the stack at 5000 K, held it at 3200 K for 4.5 ps, cooled it to 1400 K in 9 ps and then to 100 K, and relaxed it. r²SCAN at 500 eV (PAW, Γ point, dipole correction) then relaxed it for up to 12 steps, towards 0.12 eV/Å. Atoms tagged 0 stayed where the potentials put them, and those tagged 2 moved as one body. The undoped stacks' and crystalline oxides' values were calculated beforehand in the DFT code, with the same PAW files. A threshold shift is the vacuum step of a blank, which is the same stack with a layer of HfO₂, less this stack's.", "check_against_measurements": "This method missed its check: for six elements, differences between mean shifts were 0.32 V off, where 0.25 was allowed and predicting no change gives 0.44. That supports a large change's direction, and not its size. The other quantities are unchecked.", "limits": "There is no silicon channel, gate metal or fixed charge, and the layer was put at the interface by hand. The potentials have no explicit long-range electrostatics. PET-MAD's energies favour large dipoles more than r²SCAN's do, so it probably exaggerates differences between layers. The slab's free faces can set its gap. The melt's height is fixed by an assumed volume for each oxide, which the added thickness mostly repeats.", "note": "This is one small glass. Its step scatters from glass to glass by 0.6 to 1.2 V, depending on the layer, so only the mean of many is a prediction. A state's shares are as the DFT code divides it among the atoms, and another division would give other shares.", "zero_of_the_shifts": "The blank only adds HfO₂ to HfO₂, which should shift nothing, yet its vacuum step lies 0.26 ± 0.05 V from that of the stack with no layer, for an unknown cause. So the zero of these shifts is unsure by about that much, and those from the blank were mostly more negative than the measured ones.", "threshold_shift_of_all_cells_V": {"mean": -0.348, "standard_error": 0.078, "cells": 126, "mean_from_the_stack_with_no_layer": -0.085}, "r2SCAN": {"vacuum_step_hafnia_less_silica_eV": -1.193, "slab_gap_eV": 3.984, "highest_filled_state_shares": {"O": 0.94, "Si": 0.01, "Hf": 0.01, "B": 0.02, "La": 0.02}, "lowest_empty_state_shares": {"O": 0.41, "Si": 0.0, "Hf": 0.51, "B": 0.0, "La": 0.08}, "threshold_shift_V": -0.222, "largest_force_left_eV_per_angstrom": 0.117, "dopants": {"B": {"effective_coordination_number": 3.29, "oxygen_bond_angstrom": 1.408, "share_of_its_oxygens_on_Si": 0.1, "share_of_its_oxygens_on_Hf": 0.85}, "La": {"effective_coordination_number": 4.74, "oxygen_bond_angstrom": 2.38, "share_of_its_oxygens_on_Si": 0.17, "share_of_its_oxygens_on_Hf": 0.75}}, "Si_O_Si_bridges": 44, "oxygens_on_one_Si": 8, "O_O_bonds": 0}, "structure_from_the_learned_potentials": {"cell_angstrom": [10.5, 10.5, 28.0], "elements": "O O O O O Si Si O Si Si Si O Si Si O O O Si O Si Si O O Si Si Si O O O O O Si O O O O O O O O Si O O O Si O O O O O O O O Si O O O Si Si O Si Si Si O Si O Si O O O O O Hf O O O Hf O Hf O O O O O O O Hf O O O Hf Hf O O O O Hf O O O O O O Hf Hf O Hf O Hf O O Hf O O Hf Hf O O Hf O Hf O Hf O Hf O Hf O O Hf O Hf O O Hf O O O O O O O Hf Hf B O B La B O O B O O O O O B O O La B O O", "tags": "10101100000011110010110100110001001100111010000101011100101101001011011021122222121211221221222121211111111222211122211221121112221212122121121111111111111111111111", "positions_angstrom": [[9.779, 7.616, 10.431], [6.463, 9.793, 5.062], [8.243, 6.036, 11.981], [7.145, 3.904, 5.442], [0.841, 5.555, 15.275], [9.332, 0.833, 8.813], [5.062, 9.721, 5.9], [4.737, 3.018, 5.986], [2.286, 0.317, 5.979], [1.471, 7.931, 7.248], [6.609, 5.971, 8.335], [3.157, 4.156, 7.716], [1.773, 5.048, 11.865], [9.586, 6.133, 11.093], [1.236, 8.177, 8.824], [1.252, 3.507, 12.241], [5.326, 6.929, 7.96], [5.747, 4.28, 6.177], [3.197, 9.826, 13.003], [3.699, 2.698, 7.175], [0.354, 8.771, 10.036], [4.829, 2.614, 11.021], [3.79, 0.089, 5.343], [5.726, 2.981, 12.358], [8.681, 3.822, 6.01], [6.807, 9.943, 8.329], [10.016, 10.146, 9.681], [4.056, 8.658, 10.792], [4.597, 8.189, 5.79], [6.177, 4.528, 7.728], [0.676, 4.201, 8.354], [3.853, 1.935, 9.935], [8.748, 3.639, 7.63], [8.982, 10.395, 5.122], [0.403, 5.915, 11.981], [6.815, 5.636, 9.868], [1.889, 9.407, 6.691], [8.011, 6.479, 7.614], [9.664, 2.256, 9.598], [7.7, 0.709, 8.855], [2.15, 4.126, 9.024], [4.516, 2.015, 8.394], [7.179, 2.315, 12.298], [9.978, 0.842, 7.339], [9.97, 1.032, 5.723], [5.452, 10.163, 7.439], [8.366, 7.775, 5.3], [2.426, 2.694, 9.721], [2.732, 6.909, 6.996], [1.434, 9.223, 11.166], [0.962, 0.732, 5.115], [6.918, 9.935, 18.535], [3.345, 0.531, 10.556], [2.982, 9.694, 11.404], [9.45, 2.54, 5.363], [2.49, 1.681, 6.853], [5.893, 7.17, 11.608], [7.912, 9.303, 5.641], [5.659, 8.633, 10.993], [6.427, 8.986, 9.58], [9.066, 6.73, 6.354], [6.71, 5.81, 11.478], [4.341, 6.862, 6.651], [4.889, 5.607, 5.746], [3.014, 9.208, 14.52], [9.337, 5.275, 5.672], [9.722, 3.774, 8.913], [6.266, 9.657, 12.082], [0.046, 7.358, 6.684], [2.262, 5.152, 10.285], [9.421, 4.883, 10.034], [7.828, 9.237, 7.274], [9.626, 9.675, 21.398], [8.861, 5.052, 17.64], [1.75, 6.211, 19.326], [0.239, 0.925, 21.119], [6.957, 7.924, 22.489], [5.806, 2.675, 22.928], [4.366, 2.673, 21.409], [2.998, 9.666, 22.871], [1.723, 9.204, 18.313], [0.554, 6.175, 22.934], [8.414, 7.642, 17.805], [5.806, 6.178, 22.928], [1.493, 9.581, 14.963], [9.255, 2.74, 19.265], [6.958, 4.425, 22.494], [2.997, 6.169, 22.882], [4.555, 6.337, 19.25], [0.239, 4.423, 21.122], [9.623, 2.675, 21.401], [2.95, 7.668, 18.67], [2.961, 0.923, 20.924], [5.486, 4.423, 21.113], [2.998, 2.665, 22.887], [9.543, 9.365, 16.034], [9.625, 6.175, 21.397], [2.354, 3.393, 14.35], [0.554, 2.672, 22.938], [6.624, 2.173, 19.053], [10.446, 0.628, 17.547], [3.872, 4.194, 16.139], [9.43, 9.742, 19.359], [6.427, 7.958, 18.852], [7.911, 8.239, 15.635], [2.828, 5.566, 12.934], [0.399, 0.608, 15.499], [5.488, 7.921, 21.103], [4.369, 6.171, 21.408], [2.964, 7.911, 20.923], [8.245, 2.678, 22.866], [8.374, 0.923, 18.729], [5.714, 3.959, 17.959], [7.068, 10.362, 15.688], [1.706, 7.92, 22.508], [1.704, 4.42, 22.514], [8.214, 4.425, 20.91], [4.182, 2.683, 19.173], [7.586, 4.014, 18.913], [8.214, 0.929, 20.909], [6.955, 0.925, 22.492], [9.659, 6.314, 19.341], [5.457, 10.106, 16.94], [8.245, 9.675, 22.859], [3.746, 4.683, 18.201], [9.226, 6.758, 15.208], [10.301, 8.901, 17.817], [2.962, 4.412, 20.93], [0.555, 9.672, 22.936], [4.371, 9.671, 21.4], [8.592, 9.865, 12.52], [1.706, 0.921, 22.51], [7.95, 1.663, 16.903], [0.242, 7.925, 21.114], [0.527, 5.281, 18.177], [5.806, 9.675, 22.922], [8.246, 6.179, 22.861], [4.539, 9.084, 18.737], [8.216, 7.923, 20.907], [6.114, 8.095, 16.809], [7.231, 6.065, 19.026], [5.484, 0.925, 21.107], [3.802, 2.357, 15.372], [2.794, 5.674, 14.954], [7.406, 9.3, 12.822], [2.146, 1.474, 16.244], [10.413, 6.466, 15.726], [1.968, 1.378, 18.592], [5.401, 2.541, 18.343], [0.728, 1.763, 13.754], [3.225, 7.618, 14.677], [8.548, 6.322, 18.408], [4.074, 10.068, 15.479], [8.951, 1.161, 14.823], [5.962, 4.617, 12.252], [4.941, 2.552, 13.738], [0.328, 6.983, 16.996], [1.456, 2.885, 13.46], [7.277, 8.378, 13.822], [1.839, 3.764, 18.139], [9.168, 1.449, 12.316], [7.991, 0.932, 15.767], [4.99, 1.646, 17.169], [3.071, 6.341, 17.096]]}, "structure_after_r2SCAN": {"cell_angstrom": [10.5, 10.5, 28.0], "elements": "O O O O O Si Si O Si Si Si O Si Si O O O Si O Si Si O O Si Si Si O O O O O Si O O O O O O O O Si O O O Si O O O O O O O O Si O O O Si Si O Si Si Si O Si O Si O O O O O Hf O O O Hf O Hf O O O O O O O Hf O O O Hf Hf O O O O Hf O O O O O O Hf Hf O Hf O Hf O O Hf O O Hf Hf O O Hf O Hf O Hf O Hf O Hf O O Hf O Hf O O Hf O O O O O O O Hf Hf B O B La B O O B O O O O O B O O La B O O", "tags": "10101100000011110010110100110001001100111010000101011100101101001011011021122222121211221221222121211111111222211122211221121112221212122121121111111111111111111111", "positions_angstrom": [[9.69, 7.725, 10.354], [6.463, 9.793, 5.062], [8.26, 6.076, 11.968], [7.145, 3.904, 5.442], [1.112, 5.848, 15.187], [9.326, 0.849, 8.807], [5.062, 9.721, 5.9], [4.737, 3.018, 5.986], [2.286, 0.317, 5.979], [1.471, 7.931, 7.248], [6.609, 5.971, 8.335], [3.157, 4.156, 7.716], [1.855, 5.412, 11.698], [9.559, 6.242, 11.025], [1.244, 8.165, 8.825], [1.429, 3.861, 12.099], [5.326, 6.929, 7.96], [5.747, 4.28, 6.177], [3.296, 10.039, 12.889], [3.699, 2.698, 7.175], [0.362, 8.816, 10.009], [4.884, 2.677, 10.966], [3.79, 0.089, 5.343], [5.865, 3.163, 12.187], [8.681, 3.822, 6.01], [6.807, 9.943, 8.329], [10.088, 10.192, 9.618], [4.102, 8.744, 10.749], [4.597, 8.189, 5.79], [6.177, 4.528, 7.728], [0.676, 4.201, 8.354], [3.863, 2.009, 9.921], [8.748, 3.639, 7.63], [8.982, 10.395, 5.122], [0.422, 6.143, 11.855], [6.794, 5.748, 9.884], [1.889, 9.407, 6.691], [8.011, 6.479, 7.614], [9.68, 2.291, 9.57], [7.699, 0.726, 8.82], [2.162, 4.214, 9.002], [4.516, 2.015, 8.394], [7.388, 2.764, 11.971], [9.978, 0.842, 7.339], [9.97, 1.032, 5.723], [5.452, 10.163, 7.439], [8.366, 7.775, 5.3], [2.466, 2.84, 9.789], [2.732, 6.909, 6.996], [1.465, 9.238, 11.139], [0.962, 0.732, 5.115], [7.37, 10.415, 18.211], [3.299, 0.601, 10.455], [3.002, 9.772, 11.328], [9.45, 2.54, 5.363], [2.49, 1.681, 6.853], [6.0, 7.371, 11.698], [7.912, 9.303, 5.641], [5.7, 8.773, 10.984], [6.469, 8.96, 9.551], [9.066, 6.73, 6.354], [6.706, 5.964, 11.485], [4.341, 6.862, 6.651], [4.889, 5.607, 5.746], [3.308, 9.521, 14.438], [9.337, 5.275, 5.672], [9.72, 3.812, 8.899], [6.282, 9.954, 11.913], [0.046, 7.358, 6.684], [2.3, 5.396, 10.112], [9.423, 4.93, 10.02], [7.828, 9.237, 7.274], [10.123, 10.202, 21.03], [9.384, 5.581, 17.272], [2.138, 6.795, 19.129], [0.735, 1.452, 20.75], [7.454, 8.452, 22.121], [6.303, 3.202, 22.56], [4.863, 3.2, 21.041], [3.495, 10.194, 22.503], [2.125, 9.714, 18.067], [1.05, 6.703, 22.566], [8.85, 8.146, 17.449], [6.303, 6.706, 22.56], [1.832, 9.898, 15.007], [9.746, 3.23, 18.906], [7.455, 4.953, 22.126], [3.493, 6.697, 22.514], [5.008, 6.859, 18.855], [0.736, 4.95, 20.754], [10.12, 3.202, 21.033], [3.348, 8.177, 18.403], [3.458, 1.451, 20.555], [5.983, 4.95, 20.744], [3.494, 3.193, 22.519], [9.858, 9.897, 15.721], [10.121, 6.702, 21.029], [2.741, 3.777, 14.084], [1.051, 3.2, 22.57], [7.095, 2.699, 18.744], [10.79, 1.145, 17.24], [4.274, 4.646, 15.856], [9.876, 10.242, 19.023], [6.906, 8.438, 18.543], [8.285, 8.719, 15.303], [2.89, 6.048, 12.716], [0.77, 1.035, 15.241], [5.984, 8.448, 20.735], [4.866, 6.698, 21.04], [3.46, 8.438, 20.554], [8.742, 3.206, 22.498], [8.812, 1.416, 18.388], [6.196, 4.457, 17.595], [7.434, 10.856, 15.37], [2.203, 8.448, 22.14], [2.201, 4.947, 22.146], [8.711, 4.952, 20.541], [4.664, 3.2, 18.842], [8.107, 4.525, 18.521], [8.71, 1.456, 20.541], [7.452, 1.453, 22.124], [10.172, 6.876, 18.945], [5.852, 10.568, 16.685], [8.742, 10.203, 22.491], [4.231, 5.126, 17.934], [9.613, 7.25, 14.822], [10.718, 9.396, 17.464], [3.458, 4.94, 20.562], [1.052, 10.2, 22.567], [4.868, 10.199, 21.032], [8.612, 10.521, 12.111], [2.203, 1.448, 22.142], [8.302, 2.181, 16.584], [0.739, 8.453, 20.746], [1.126, 5.891, 17.738], [6.303, 10.202, 22.554], [8.743, 6.706, 22.493], [4.976, 9.602, 18.457], [8.713, 8.45, 20.538], [6.516, 8.57, 16.514], [7.73, 6.553, 18.684], [5.981, 1.452, 20.739], [4.162, 2.75, 15.213], [3.068, 6.004, 14.729], [7.55, 9.798, 12.511], [2.508, 1.908, 16.024], [10.75, 6.932, 15.422], [2.252, 1.908, 18.367], [5.891, 3.05, 18.015], [1.222, 2.018, 13.494], [3.564, 7.937, 14.58], [9.05, 6.829, 18.05], [4.417, 10.412, 15.292], [9.335, 1.663, 14.546], [5.846, 4.818, 12.21], [5.255, 2.623, 13.596], [0.727, 7.606, 16.568], [1.828, 3.215, 13.243], [7.66, 8.85, 13.49], [2.298, 4.252, 17.897], [9.429, 2.033, 12.167], [8.345, 1.419, 15.471], [5.439, 2.127, 16.877], [3.173, 6.65, 16.904]]}, "run_times": ["melt and quench of 2 cells with the learned potential PET-MAD, 64 runs (164 atoms): 2,804 to 8,060 s each on 4 vCPUs (AMD EPYC, Intel Xeon).", "r²SCAN relaxation, 128 runs (164 atoms): 140 to 1,223 s each on 16 vCPUs (AMD EPYC, Intel Xeon).", "HSE06 single point, 4 runs (164 atoms): 433 to 554 s each on 16 vCPUs (AMD EPYC)."]}